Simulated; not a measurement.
{"formula": "YMgCo2Ni2", "space_group": "Imm2", "property": "relaxed structure and formation energy", "method": {"name": "r²SCAN", "program": "dft", "known_error": "On magnetic metals in our tests, it missed measured formation enthalpies by 0.08 eV per atom and volumes by 2% on average. Its competing phases and elements may have used any of our builds. Put on one zero, their energies agreed within 0.13 meV per atom in nine of ten, but about one magnetic run in fifty ended in another state."}, "notes": ["A learned potential took the relaxation's first steps, and DFT finished it. No distortion of lower symmetry was looked for, except any that an order of spins or orbitals brings, so the crystal may be unstable against one.", "The hull is built from a list of measured and predicted phases of these elements, in the same method. Most of those were relaxed by a learned potential and then loosely by DFT, which in a few left the potential's cell as it was.", "In our tests the cohesive energies of 22 transition metals missed by 0.4 eV per atom on average, and a compound carries its elements' errors in proportion.", "The states at the Fermi level are averaged over about 0.1 eV.", "Our list of phases has no other structure of this formula, so none was compared.", "The relaxed crystal is itself among the listed phases, one from the Materials Project.", "r²SCAN puts the magnetic metals Cr, Fe and Co too low in energy beside many of their compounds, so one that has been made can seem unstable, most of all where that element is among its competing phases. In our tests, the formation energies of CoSb, Co₂P, Zr₂Co, HfCo₂, FeGe, FeSi and Cr₃Si lay about 0.1 to 0.2 eV per atom above measured ones, but those of Pt's alloys with Cr or Fe (CrPt₃, FePt, FePt₃ and Fe₃Pt) lay about as far below.", "r²SCAN can give a metal moments that are too large, or that the real one lacks, and can choose the wrong order."], "values": {"formation_energy_eV_per_atom": -0.187, "energy_above_hull_meV_per_atom": 29, "cohesive_energy_eV_per_atom": 4.29, "band_gap_eV": 0.0, "states_at_fermi_level_per_eV_per_atom": 0.43, "unenhanced_sommerfeld_coefficient_mJ_per_K2_per_mol_of_atoms": 1.01, "density_g_per_cm3": 6.74, "volume_Å3_per_atom": 14.32, "magnetic_order": "ferromagnetic", "kind_of_order_is_decided_in_this_method": true, "net_moment_μB_per_formula_unit": 3.39, "dimensions_of_bonding": 3, "is_polar": true, "nearest_neighbours_Å": {"Co–Co": 2.4, "Co–Ni": 2.48, "Mg–Ni": 2.86, "Y–Ni": 2.87}, "neighbours": {"Y": "6 Ni (4 at 2.87 and 2 at 2.92 Å), 6 Co (2 at 2.89 and 4 at 2.94 Å) and 4 Mg (2 at 3.02 and 2 at 3.05 Å)", "Mg": "6 Ni (4 at 2.86 and 2 at 2.95 Å), 6 Co (2 at 2.86 and 4 at 2.95 Å) and 4 Y (2 at 3.02 and 2 at 3.05 Å)", "Co": "2 Co at 2.40 and 2.45 Å, 4 Ni at 2.48 Å, 3 Mg (1 at 2.86 and 2 at 2.95 Å) and 3 Y (1 at 2.89 and 2 at 2.94 Å) [icosahedron]", "Ni": "4 Co at 2.48 Å, 2 Ni at 2.50 and 2.55 Å, 3 Mg (2 at 2.86 and 1 at 2.95 Å) and 3 Y (2 at 2.87 and 1 at 2.92 Å) [icosahedron]"}, "lowest_mixture_of_other_formulas": [{"formula": "YMgNi4", "space_group": "F-43m", "share_of_atoms": 0.394, "formation_energy_eV_per_atom": -0.337, "structure_is_from": "the Materials Project"}, {"formula": "YCo11", "space_group": "I4_1/amd", "share_of_atoms": 0.364, "formation_energy_eV_per_atom": -0.06, "structure_is_from": "our own calculations"}, {"formula": "Y2Mg3Ni2", "space_group": "Cmmm", "share_of_atoms": 0.212, "formation_energy_eV_per_atom": -0.248, "structure_is_by_analogy": true}, {"formula": "YMgNi", "space_group": "Cmcm", "share_of_atoms": 0.03, "formation_energy_eV_per_atom": -0.289, "structure_is_by_analogy": true}], "energy_above_that_mixture_meV_per_atom": 29}, "structure": {"cell": {"a": 4.853, "b": 5.053, "c": 7.007}, "sites": [["Y", "2a", 0, 0, 0], ["Mg", "2b", 0, 0.5, 0.2438], ["Co", "4c", 0.2527, 0, 0.3727], ["Ni", "4d", 0, 0.2475, 0.6229]], "relaxed_in": "r²SCAN", "before_relaxation": {"source": "a calculated one from the Materials Project", "space_group": "Imm2", "cell": {"a": 4.87, "b": 4.944, "c": 7.002}, "sites": [["Y", "2a", 0, 0, 0], ["Mg", "2b", 0, 0.5, 0.2474], ["Co", "4c", 0.2501, 0, 0.3749], ["Ni", "4d", 0, 0.2476, 0.6231]]}}, "notes_on_the_results": {"notes": ["The formation energy is relative to hcp Y (ferromagnetic in r²SCAN, unlike the real metal; the moments lower that metal by about 40 meV per Y atom), hcp Mg, ferromagnetic fcc Co (lower in r²SCAN than its usual form) and ferromagnetic fcc Ni."]}, "run_times": {"relaxation_and_ground_state": ["r²SCAN single point, 12 runs: from 12 s (6 atoms, 8×8×8 k-mesh, spin-polarised, light settings) to 7.4 min (12 atoms, 256 k-points, spin-polarised, light settings) on 4 vCPUs, summing to 22 min.", "r²SCAN single point, 4 runs (spin-polarised): from 24 s (12 atoms, 256 k-points, light settings) to 2.9 min (24 atoms, 360 k-points) on 16 vCPUs (AMD EPYC), summing to 4.4 min.", "r²SCAN single point (12 atoms, 500 k-points, spin-polarised): 4 s on one H100 GPU.", "r²SCAN relaxation (6 atoms, 8×8×8 k-mesh, spin-polarised, 6 steps): 15 s on 16 vCPUs (AMD EPYC).", "r²SCAN relaxation (12 atoms, 240 k-points, spin-polarised, 14 steps): 7.4 min on 4 vCPUs (Intel Xeon 6975P-C).", "r²SCAN relaxation (24 atoms, 128 k-points, spin-polarised, 7 steps): 9 s on one H100 GPU.", "r²SCAN single point (6 atoms, 8×8×8 k-mesh, spin-polarised, light settings): 3.1 min on 4 vCPUs (Intel Xeon 6975P-C).", "r²SCAN relaxation (6 atoms, 8×8×8 k-mesh, spin-polarised, 2 steps): 74 s on 16 vCPUs (AMD EPYC).", "r²SCAN single point (12 atoms, 64 k-points, spin-polarised): 76 s on 4 vCPUs (AMD EPYC 7R43).", "r²SCAN relaxation (12 atoms, 240 k-points, spin-polarised, 6 steps): 56 s on 16 vCPUs (AMD EPYC).", "r²SCAN single point with band energies (6 atoms, 1,440 k-points, bands at 369 k-points, spin-polarised): 69 s on 4 vCPUs (AMD EPYC 9R45).", "Together these used 4.2 vCPU-hours and 13 s of an H100."]}}